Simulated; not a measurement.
{"formula": "C4H8Cl3MnN", "space_group": "Cmc2_1", "property": "magnetic ordering temperature, exchange couplings and magnons", "method": {"name": "r²SCAN linear response, with a classical Monte Carlo", "program": "The DFT code and UppASD 6.0.2"}, "notes": ["These values belong to the calculated collinear order, which may well not be the real one, and another order would have others.", "The spins are turned slightly, with all the electrons free to relax, and the energy is mapped on E = −Σ J e·e over pairs of unit vectors, so a positive J favours parallel spins.", "The model leaves out anisotropy, which can hold a collinear order against a small gain.", "The Curie–Weiss temperature is much rougher than an ordering temperature, and can have the wrong sign where couplings compete.", "A coupling's neighbours are the number of such pairs that an atom of its first site has, on average.", "With the same couplings, quantum spins S would have mean-field and Curie–Weiss temperatures (S + 1)/S times as large as these classical ones.", "The remaining notes are on the crystal's structure and ground state.", "Without a U, the gap in r²SCAN+rVV10 of a compound with moments on an open d shell can be several times too narrow.", "r²SCAN+rVV10 can choose the wrong magnetic order, or give one to a crystal that really has none."], "caution": "Some of these results are doubtful; see the notes after them.", "values": {"neel_temperature_K": null, "mean_field_temperature_K": null, "curie_weiss_temperature_K": -107, "model_keeps_the_order": false, "magnon_bandwidth_meV": null, "mean_spins_with_what_they_induce_μB": {"Mn": 4.99}, "chief_couplings": [{"pair": "Mn–Mn", "distance_Å": 3.2, "neighbours": 2, "spins": "opposed", "J_meV": -13.4}, {"pair": "Mn–Mn", "distance_Å": 6.4, "neighbours": 2, "spins": "parallel", "J_meV": -0.14}, {"pair": "Mn–Mn", "distance_Å": 7.18, "neighbours": 2, "spins": "parallel", "J_meV": -0.16}]}, "structure": {"cell": {"a": 7.175, "b": 17.257, "c": 6.404}, "sites": [["N", "4a", 0, 0.1222, -0.0084], ["H", "4a", 0, 0.2449, 0.4052], ["H", "4a", 0, 0.3175, 0.0511], ["H", "8b", 0.1232, 0.1039, 0.2892], ["H", "8b", 0.1139, 0.0912, 0.9432], ["H", "8b", 0.1237, 0.2065, 0.7907], ["Mn", "4a", 0, 0.4981, 0.8763], ["C", "4a", 0, 0.1321, 0.2258], ["C", "4a", 0, 0.2015, 0.8894], ["C", "4a", 0, 0.2178, 0.2527], ["C", "4a", 0, 0.2553, 0.0715], ["Cl", "4a", 0, 0.3841, 0.6212], ["Cl", "8b", 0.2398, 0.4479, 0.1317]], "relaxed_in": "r²SCAN+rVV10", "starting_structure": "a measured one from the Crystallography Open Database"}, "ground_state": {"method": "r²SCAN+rVV10", "program": "dft", "energy_above_hull_meV_per_atom": 133, "magnetic_order": "antiferromagnetic"}, "notes_on_the_results": {"notes": ["In this calculation it is an insulator.", "All of one atom's couplings add up to: Mn +26.4 meV. In such a sum each counts as positive where it favours this order. The model fades them out between 7 and 14 Å, and each sum is of the faded ones, though the chief couplings are given whole. In the model, parallel spins lie 27 meV per spin above this order, with the structure held.", "Cooled in UppASD, the model ends in a spiral or canted state, 0.15 meV per spin below this order. That gain is 1.1% of the cooled state's energy. In that state the Mn–Mn pairs at 7.18 Å that are parallel in this order have a mean cosine of −1.00, and the Mn–Mn pairs at 7.86 Å that are opposed in this order have a mean cosine of +1.00.", "In a classical Monte Carlo (UppASD) the cooled state orders at 7.6 K, against 103 K in mean field. Since that state isn't the collinear order that was calculated, neither of its temperatures is given as a value. Its couplings of over a twentieth of the strongest join the spins only into chains. The Monte Carlo's figure then rests on what little holds the order together, and on the shape of the sample that was simulated, so it isn't given as a value. Whether and where the real crystal orders would also depend on quantum fluctuations and on the anisotropy, which is left out.", "The response is on a k-mesh of 48 points, with a smearing of 0.05 eV.", "For Cr, Mn, Fe and Ni, r²SCAN's couplings are usually too strong (judging by Alaei et al., arXiv:2504.15764). Classical spins order too low, which partly hides that in the temperature."]}, "run_times": {"this_property": ["r²SCAN single point (34 atoms, 48 k-points, spin-polarised, light settings): 16 s on 16 vCPUs (AMD EPYC).", "r²SCAN single point with exchange couplings (34 atoms, 48 k-points, spin-polarised): 13 min on 16 vCPUs (Intel Xeon).", "UppASD, classical Heisenberg Monte Carlo temperature scan with the model's ground state (2 spins and 54 couplings per cell, supercells of some thousands of spins): 2.4 min on 2 vCPUs (AMD EPYC).", "Together these used 3.7 vCPU-hours."]}}